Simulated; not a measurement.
{"formula": "ScZrSb2", "space_group": "R-3m", "property": "optical response and colour of a metal", "method": {"name": "r²SCAN+rVV10", "program": "dft", "known_error": "In our tests on 21 metals, its reflectance near 633 nm missed the measured one by 4 percentage points in the median, but by 19 to 28 in copper, TiN and AuAl₂, and in an earlier test by 38 in VN."}, "notes": ["The spectrum is that of independent particles, without local fields or spin–orbit coupling. The free electrons' damping isn't calculated, but taken as 0.1 eV. The transitions between bands are smeared by 0.1 eV, and their lifetimes, which would smooth peaks and dips, are left out.", "A reflectance is a flat surface's at normal incidence, and the colour is that of its mirror reflection in daylight. They and ε are means over polarisations. The film is free-standing and has that mean ε, and the sunlight is AM1.5G. The sphere is far smaller than the wavelength, and a value for a range is a mean over photon energy.", "The lowest plasmon is taken as the first energy at which ε₁ rises through zero with an ε₂ under 2, or under 5 if that zero is sharp. The strongest peak of energy loss can lie far higher. Over 8 eV ε₁ often grazes zero, so the plasmon can be many eV wide, and another zero could have counted. Its energy hasn't been tested against measurement."], "structure": {"cell": {"a": 4.107, "c": 20.381}, "sites": [["Sc", "3a", 0, 0, 0], ["Zr", "3b", 0, 0, 0.5], ["Sb", "6c", 0, 0, 0.2507]], "relaxed_in": "r²SCAN+rVV10", "starting_structure": "a calculated one from the Alexandria database"}, "values": {"unscreened_plasma_energy_of_free_electrons_eV": 4.17, "least_unscreened_plasma_energy_over_polarisations_eV": 3.79, "polarisation_of_plasmon_and_onset": "across c", "lowest_plasmon_eV": 16.28, "interband_onset_eV": null, "reflectance_percent": {"450 nm": 43, "550 nm": 41, "633 nm": 44, "650 nm": 43}, "permittivity_at_633_nm": {"ε1": 6.9, "ε2": 15}, "interband_ε2": {"0.5 eV": 12, "0.75 eV": 14, "1 eV": 12, "1.25 eV": 11, "1.5 eV": 12, "2 eV": 14, "3 eV": 13, "5 eV": 9.9}, "colour_CIELAB": {"L*": 71, "a*": 3, "b*": -1, "C*": 3}, "sunlight_absorbed_by_an_opaque_piece_percent": 54, "daylight_through_a_10_nm_film_percent": 33, "width_of_hyperbolic_range_eV": 0.0, "absorption_of_a_small_sphere_in_water_um2_per_um3": {"400 to 700 nm": 13, "700 to 1350 nm": 8.0}, "mean_interband_ε2_from_800_to_2500_nm": 12}, "ground_state": {"method": "r²SCAN+rVV10", "program": "dft", "energy_above_hull_meV_per_atom": 52, "magnetic_order": "none"}, "notes_on_the_results": {"notes": ["The free electrons' plasma energy is 4.17 eV (4.4 across c and 3.8 along c). The plasmon is given for light polarised across c, where the crystal conducts best. That polarisation's ε₁ first rises through zero at 1.10 eV, but with an ε₂ of 12 that is too damped to count as a plasmon. The lowest zero that is sharp, or has little loss, is the plasmon at 16.28 eV.", "Up to 8 eV, the mean ε₂ of the transitions between bands has local peaks of 15 at 2.0 eV, 15 at 4.0 eV and 8.7 at 6.8 eV. For light polarised across c, the ε₂ of the transitions between bands is already over 1 at 0.3 eV, the lowest energy that is looked at, so no onset is given. A clear window, in which it stays under 1 just above the plasmon, is looked for only where the plasmon lies under 5 eV.", "At 633 nm, depending on the polarisation, it reflects 45% across c and 41% along c, a contrast of 4 points.", "The absorption of a small sphere of it in water has no strong, clear peak between 0.5 and 5 eV, but rises to 52 μm² per μm³ by 5 eV. The sphere's plasmon needs ε₁ near −3.5 and a small ε₂.", "From 3.99 eV to 4.06 eV, ε₁ is negative for one polarisation and positive for another, and that is the widest of several such stretches. But to count as hyperbolic it has to be larger in size than ε₂ in both, and no such range is 0.05 eV wide. Within that stretch it comes nearest at 4.01 eV, where ε is 0.49 + 14i across c and −0.51 + 16i along c."]}, "run_times": {"this_property": ["r²SCAN+rVV10 single point with independent-particle optics (4 atoms, 784 k-points, 66 bands, k·p interpolation between the k-points): 45 s on 4 vCPUs (AMD EPYC)."]}}